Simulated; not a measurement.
{"formula": "Ga4V2O9", "space_group": "P-3c1", "property": "band gap and magnetic moments under pressure", "method": {"name": "r²SCAN+U (U = 1 eV on V), from cells of slightly less and more volume with the shape and atoms relaxed, at 0 K", "program": "dft", "known_error": "In our tests of r²SCAN on nine mostly stiff crystals without moments, the gap's dE/d ln V was on average 1.0 eV from the measured one and its dE/dP 7 meV per GPa, though a soft crystal's error per GPa can be many times that, and those tests say nothing of a magnet's slopes."}, "notes": ["The remaining notes are on the crystal's structure and ground state.", "In our tests on oxides, the gap in r²SCAN with a U missed measured ones by 0.5 eV on average, and was about as often too wide as too narrow.", "r²SCAN+U can choose the wrong magnetic order, or give one to a crystal that really has none."], "caution": "Some of these results are doubtful; see the notes after them.", "values": {"gap_slope_with_pressure_meV_per_GPa": null, "gap_slope_with_log_volume_eV": null, "least_direct_gap_slope_with_log_volume_eV": null, "log_moment_slope_with_log_volume": null, "hydrostatic_bulk_modulus_GPa": null}, "structure": {"cell": {"a": 5.019, "c": 13.554}, "sites": [["Ga", "4d", "1/3", "2/3", 0.0218], ["Ga", "4d", "1/3", "2/3", 0.3132], ["V", "4c", 0, 0, 0.146], ["O", "6f", 0.3072, 0, 0.25], ["O", "12g", 0.0292, 0.3674, 0.9174]], "relaxed_in": "r²SCAN+U (U = 1 eV on V)", "starting_structure": "a calculated one from the Alexandria database"}, "ground_state": {"method": "r²SCAN+U", "program": "dft", "energy_above_hull_meV_per_atom": 41, "band_gap_eV": 1.03, "magnetic_order": "antiferromagnetic"}, "notes_on_the_results": {"notes": ["Under pressure the cell has a strain that costs next to nothing, so no slope is given.", "Its elastic constants didn't settle whether the structure is mechanically stable, and these results are for it with its symmetry kept."]}, "run_times": {"this_property": ["r²SCAN+U relaxation in a fixed cell, 5 runs (60 atoms, 60 k-points, spin-polarised): from 4.0 min (5 steps) to 7.2 min (8 steps) on 16 vCPUs (AMD EPYC), summing to 26 min."]}}